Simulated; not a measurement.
{"formula": "Y2MnNi3Ga4", "space_group": "P-4m2", "property": "magnetocrystalline anisotropy and orbital moments", "method": {"name": "r²SCAN with spin–orbit coupling, in the projected form, by second variation, summed by tetrahedra", "program": "dft", "known_error": "On 20 ferromagnetic metals in our tests, given their measured structures and orders, it had the measured easy direction for 16 and the anisotropy constant within a factor of two for 10, but another order can reverse its sign. r²SCAN has no unique form for spins that can tilt. On 60 random magnets with small cells, in the DFT code but with smearing, older PAW data and coarser k-meshes, the spin–orbit part in its multicollinear form, which we trust less, differed from the projected form's by a median of 21%, and had the other sign for 6. In the projected form, second variation came within 10% of self-consistent runs for 56 of the 58 of those that had both."}, "notes": ["In the calculated order, spins are opposed in half of the Mn–Mn pairs at 4.00 Å and in all at 5.65 Å. The real crystal's pattern can be another.", "The anisotropy is for 0 K, and includes the dipolar energy. We haven't tested the orbital moments against measurements.", "An element's sites are numbered as they come in the structure.", "The remaining notes are on the crystal's structure and ground state.", "r²SCAN can give a metal moments that are too large, or that the real one lacks, and can choose the wrong order."], "values": {"anisotropy_constant_MJ_per_m3": 0.054, "anisotropy_energy_meV_per_magnetic_atom": 0.056, "easy_axis": "c", "hard_axis": "b", "direction_is_clear_of_the_k_point_error": true, "orbital_moments_μB": {"spins along c": {"Mn": 0.009, "Ni2": 0.008}, "spins along a": {"Mn": 0.014, "Ni2": 0.009}}}, "structure": {"cell": {"a": 3.996, "c": 10.364}, "sites": [["Y", "2g", 0, 0.5, 0.2609], ["Mn", "1a", 0, 0, 0], ["Ni", "1b", 0.5, 0.5, 0], ["Ni", "2g", 0, 0.5, 0.6287], ["Ga", "1c", 0.5, 0.5, 0.5], ["Ga", "1d", 0, 0, 0.5], ["Ga", "2g", 0, 0.5, 0.855]], "relaxed_in": "r²SCAN", "starting_structure": "a calculated one from the Alexandria database"}, "ground_state": {"method": "r²SCAN", "program": "dft", "energy_above_hull_meV_per_atom": 64, "magnetic_order": "antiferromagnetic"}, "notes_on_the_results": {"notes": ["Spin–orbit coupling is added to the collinear state by second variation. In r²SCAN the spin moments within atomic spheres are Mn ±3.67; Ni2 ±0.10 and 0.00; Ga3 ±0.05 and 0.00 μB.", "The easiest direction is c. Spins along a cost 0.056 meV per magnetic atom more, and along b, the hardest, 0.117. The barrier between the first two is K = 0.054 MJ/m³, to within about 0.005 from the k-points and how they are summed. The order has less symmetry than the crystal, and this is for the domain whose spins are reversed by the shortest step along b and kept by that along a.", "In meV per magnetic atom, the energy along a less that along c is made of +0.083 from spin–orbit coupling in second variation with smearing, −0.004 from removing the smearing and −0.023 from the dipolar fields between the atoms (without a sample's shape). Half the change in each element's spin–orbit energy is Y +0.026, Mn +0.070, Ni −0.015, Ga +0.003. That splits what two elements cause together equally between them, and would add up to the first part if second order were exact.", "Orbital moments are means over a site's atoms, projected on orthogonalised (Löwdin) atomic orbitals, in second variation, and positive where parallel to the atom's spin.", "The dipolar part is summed over the spin density of the run without spin–orbit coupling. It leaves out each atom's field on itself, taking an atom to be all the points that lie nearest to it.", "In its projected form, r²SCAN sees the spin density only along the direction that is being tested, so a tilt of the spins away from that direction has no exchange field.", "The finest k-mesh has 1,440 points. The directions' energies are summed on it by tetrahedra, which have no smearing but converge more slowly with the k-mesh. The density, the spin and orbital moments and the elements' shares have a Gaussian smearing of 0.1 eV. The PAW data and the cutoff, of 528 eV, are the defaults of the DFT code."]}, "run_times": {"this_property": ["r²SCAN single point (20 atoms, 180 k-points, spin-polarised): 79 s on 8 vCPUs (Intel Xeon).", "NumPy and SciPy, dipolar sum over the spin density: 10 s on 8 vCPUs (Intel Xeon).", "r²SCAN single point with force-theorem magnetic anisotropy, continued from the converged state (20 atoms, 180 k-points, 1,440-point k-mesh for the non-self-consistent bands, spin-polarised): 13 min on 8 vCPUs (Intel Xeon).", "Together these used 1.9 vCPU-hours."]}}